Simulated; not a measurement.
{"formula": "CoGaCrO4", "space_group": "P4_122", "property": "magnetic ordering temperature, exchange couplings and magnons", "method": {"name": "r²SCAN linear response, with a classical Monte Carlo", "program": "The DFT code and UppASD 6.0.2"}, "notes": ["The spins are turned slightly, with all the electrons free to relax, and the energy is mapped on E = −Σ J e·e over pairs of unit vectors, so a positive J favours parallel spins.", "The response leaves out the U with which the crystal was relaxed.", "The Curie–Weiss temperature is much rougher than an ordering temperature, and can have the wrong sign where couplings compete.", "A coupling's neighbours are the number of such pairs that an atom of its first site has, on average.", "With the same couplings, quantum spins S would have mean-field and Curie–Weiss temperatures (S + 1)/S times as large as these classical ones.", "The remaining notes are on the crystal's structure and ground state.", "In our tests on oxides, the gap in r²SCAN with a U missed measured ones by 0.5 eV on average, and was about as often too wide as too narrow.", "r²SCAN+U can choose the wrong magnetic order, or give one to a crystal that really has none."], "values": {"curie_temperature_K": 90, "mean_field_temperature_K": 141, "curie_weiss_temperature_K": -217, "model_keeps_the_order": true, "magnon_bandwidth_meV": 27, "mean_spins_with_what_they_induce_μB": {"Co": 2.94, "Cr": 2.94}, "chief_couplings": [{"pair": "Cr–Cr", "distance_Å": 2.97, "neighbours": 2, "spins": "parallel", "J_meV": -2.6}, {"pair": "Co–Cr", "distance_Å": 3.46, "neighbours": 6, "spins": "opposed", "J_meV": -7.5}, {"pair": "Co–Cr", "distance_Å": 5.44, "neighbours": 2, "spins": "opposed", "J_meV": -0.5}, {"pair": "Co–Cr", "distance_Å": 5.44, "neighbours": 6, "spins": "opposed", "J_meV": -0.1}, {"pair": "Co–Co", "distance_Å": 3.61, "neighbours": 2, "spins": "parallel", "J_meV": -2.1}, {"pair": "Co–Co", "distance_Å": 3.64, "neighbours": 2, "spins": "parallel", "J_meV": -2.5}, {"pair": "Co–Co", "distance_Å": 5.91, "neighbours": 8, "spins": "parallel", "J_meV": -0.33}, {"pair": "Co–Co", "distance_Å": 5.93, "neighbours": 2, "spins": "parallel", "J_meV": -0.6}]}, "structure": {"cell": {"a": 5.915, "c": 8.361}, "sites": [["Co", "4c", 0.2515, 0.2515, 0.375], ["Ga", "4a", 0, 0.2482, 0], ["Cr", "4b", 0.5, 0.2484, 0], ["O", "8d", 0.0223, 0.2488, 0.7625], ["O", "8d", 0.249, 0.4741, 0.9883]], "relaxed_in": "r²SCAN+U (U = 2.3 eV on Co and 1 eV on Cr)", "starting_structure": "a calculated one from the Open Quantum Materials Database"}, "ground_state": {"method": "r²SCAN+U", "program": "dft", "energy_above_hull_meV_per_atom": 2, "magnetic_order": "ferrimagnetic"}, "notes_on_the_results": {"notes": ["In this calculation it is an insulator.", "All of one atom's couplings add up to: Co +34.0, Cr +38.7 meV. In such a sum each counts as positive where it favours this order. The model fades them out between 7 and 14 Å, and each sum is of the faded ones, though the chief couplings are given whole. In the model, parallel spins lie 46 meV per spin above this order, with the structure held.", "In the model this order is stable against every small turn, so no spiral, canting or other order lies lower.", "The magnons are from linear spin-wave theory without anisotropy, and long waves travel at 8.4 km/s in the fastest direction and 6.4 in the slowest.", "The response is on a k-mesh of 64 points, with a smearing of 0.05 eV.", "For Cr, Mn, Fe and Ni, r²SCAN's couplings are usually too strong (judging by Alaei et al., arXiv:2504.15764). Classical spins order too low, which partly hides that in the temperature."]}, "run_times": {"this_property": ["r²SCAN single point (28 atoms, 64 k-points, spin-polarised, light settings): 60 s on 4 vCPUs (AMD EPYC).", "r²SCAN single point with exchange couplings (28 atoms, 64 k-points, spin-polarised): 8.8 min on 16 vCPUs (Intel Xeon).", "UppASD, classical Heisenberg Monte Carlo temperature scan with the model's ground state and spin waves (8 spins and 1,280 couplings per cell, supercells of some thousands of spins): 2.5 min on 2 vCPUs (AMD EPYC).", "Together these used 2.5 vCPU-hours."]}}